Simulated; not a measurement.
{"formula": "MnSnVSe3", "space_group": "Cmcm", "property": "orbital make-up of the electronic states", "method": {"name": "r²SCAN, with Löwdin's projections of the states", "program": "our DFT code", "known_error": "In our tests on 61 crystals, our DFT code and VASP agreed within 0.05 eV on a centre and 1 point on a share nine times in ten, but another choice of orbitals often changes a share by 10 to 60% of itself, and typically moves a centre by 0.1 eV, or by 0.3 for an early metal's d and 0.7 for a metal's p."}, "notes": ["Our DFT code projects the states on free atoms' orbitals, made orthogonal by Löwdin's method, and our own script averages over energy, so counts and shares are approximate.", "A shell's centre is the mean energy of the middle 80% of its filled states, over all its element's atoms, and its marks are the means around their 10% and 90% points. Its count includes its share of the bonds, so a formally empty shell has one too.", "Energies are from the Fermi level, and states are counted down to −12 eV, or −17 for Sn 5s, Sn 5p, V 3d and Se 4p. A shell may have gaps between its marks, so its centre is a mean and needn't be a level. Weight in a distant band can pull a mark far out, and the centre too.", "Densities of states are of both spins, and are converged to about 5%, except beside narrow peaks and in dips. Those at the Fermi level are averaged over about 0.1 eV, so beside a steep edge they take in its tail.", "The rest of the states lies in shells that aren't named, such as most elements' outer s, or in no orbital, as between the atoms. Most metals' empty p shells aren't projected on, so their neighbours' counts and shares take in part of that weight.", "These states are calculated without spin–orbit coupling, which would split Se 4p and Sn 5p.", "The remaining notes are on the crystal's structure and ground state.", "A non-collinear magnetic order, of which none was calculated, may be lower.", "Without a U, r²SCAN can turn an insulating sulfide or selenide with moments into a metal, as r²SCAN did GaV₄S₈ in our tests, though most such metals had no gap in HSE06 either.", "r²SCAN can give a metal moments that are too large, or that the real one lacks, and can choose the wrong order."], "caution": "The crystal's structure or ground state is in some doubt; see the notes after the results.", "structure": {"cell": {"a": 3.683, "b": 15.461, "c": 9.744}, "sites": [["Mn", "4c", 0, 0.3561, 0.25], ["Sn", "4c", 0, 0.7156, 0.25], ["V", "4a", 0, 0, 0], ["Se", "4c", 0, -0.0338, 0.25], ["Se", "8f", 0, 0.3803, -0.025]], "relaxed_in": "r²SCAN", "starting_structure": "a calculated one from the Alexandria database"}, "values": {"filled_shells": {"Mn 3d": {"electrons_per_atom": 5.4, "centre_eV": -3.32, "lower_mark_eV": -4.6, "upper_mark_eV": -1.5}, "Sn 5s": {"electrons_per_atom": 1.6, "centre_eV": -7.06, "lower_mark_eV": -9.8, "upper_mark_eV": -2.5}, "Sn 5p": {"electrons_per_atom": 2.3, "centre_eV": null, "lower_mark_eV": null, "upper_mark_eV": -0.7}, "V 3d": {"electrons_per_atom": 3.7, "centre_eV": -1.4, "lower_mark_eV": -4.4, "upper_mark_eV": -0.2}, "Se 4p": {"electrons_per_atom": 4.7, "centre_eV": -3.2, "lower_mark_eV": -5.4, "upper_mark_eV": -1.3}}, "states_at_the_fermi_level_per_eV_per_atom": 0.38, "mean_states_per_eV_per_atom_in_ranges_from_the_fermi_level": {"−1.5 to 0 eV": 0.58, "−0.3 to 0 eV": 0.75, "0 to 0.3 eV": 0.3, "0 to 1.5 eV": 0.26}, "shares_at_the_fermi_level_percent": {"V 3d": 52, "Se 4p": 26, "Sn 5p": 9, "Mn 3d": 7, "Sn 5s": 2, "the rest": 3}, "states_at_the_fermi_level_per_eV_per_atom_of_its_element": {"Mn 3d": 0.16, "Sn 5s": 0.056, "Sn 5p": 0.2, "V 3d": 1.17, "Se 4p": 0.19}}, "ground_state": {"method": "r²SCAN", "program": "our DFT code", "energy_above_hull_meV_per_atom": 156, "magnetic_order": "antiferromagnetic"}, "notes_on_the_results": {"notes": ["Part of Sn 5p lies far down, among the s bands, which pull its lower mark down to −9.2 eV, and can pull its centre too, which comes out at −3.16 eV, so neither is given as a value.", "Within 1.5 eV of the Fermi level the density of states, per eV and atom and averaged over about 0.1 eV, is highest (0.98) at −0.30 eV. It stays above half of that from −0.62 to −0.03 eV. Within 1.5 eV of the Fermi level it is lowest (0.004) at +0.80 eV.", "The remaining notes are on the crystal's structure and ground state.", "The crystal's relaxation moved far from the starting structure.", "In its magnetic order, a distortion strains the crystal by up to 0.9% and shifts atoms by up to 0.04 Å, which is averaged out in the structure that is given."]}, "run_times": {"this_property": ["Our DFT code, r²SCAN single point with density of states (24 atoms, 100 k-points, 567-point k-mesh for the density of states, spin-polarised): 12 min on 16 vCPUs (Intel Xeon)."]}}